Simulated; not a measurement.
{"material": "amorphous SiO₂/largely crystalline HfO₂ with an oxide layer of 75% P and 25% Pa", "family": "dipole layers between amorphous silica and largely crystalline hafnia", "design": {"dopant": "P", "codopant": "Pa", "share": 25}, "added_cations_1e14_per_cm2": {"P": 5.44, "Pa": 1.81}, "method": "Learned potentials made this structure. NEP89 quenched the two films, and PET-MAD relaxed them, and then, with every mass set to 25 u, melted the middle of the stack at 5000 K, held it at 3200 K for 4.5 ps, cooled it to 1400 K in 9 ps and then to 100 K, and relaxed it. r²SCAN at 500 eV (PAW, Γ point, dipole correction) then relaxed it for up to 12 steps, towards 0.12 eV/Å. Atoms tagged 0 stayed where the potentials put them, and those tagged 2 moved as one body. The undoped stacks' and crystalline oxides' values were calculated beforehand in the DFT code, with the same PAW files. A threshold shift is the vacuum step of a blank, which is the same stack with a layer of HfO₂, less this stack's. In trials with P alone, no chain of bonds joined the silica to the hafnia in 3 of 16 cells. The shift of such a cell is that of two separate faces with the oxide between them, and not of a bonded gate stack.", "check_against_measurements": "This method missed its check: for six elements, differences between mean shifts were 0.32 V off, where 0.25 was allowed and predicting no change gives 0.44. That supports a large change's direction, and not its size. The other quantities are unchecked. No measured shift was compared for P. No measured shift was compared for Pa.", "limits": "There is no silicon channel, gate metal or fixed charge, and the layer was put at the interface by hand. The potentials have no explicit long-range electrostatics. PET-MAD's energies favour large dipoles more than r²SCAN's do, so it probably exaggerates differences between layers. The slab's free faces can set its gap. The melt's height is fixed by an assumed volume for each oxide, which the added thickness mostly repeats.", "note": "This is one small glass. Its step scatters from glass to glass by 0.6 to 1.2 V, depending on the layer, so only the mean of many is a prediction. A state's shares are as the DFT code divides it among the atoms, and another division would give other shares.", "zero_of_the_shifts": "The blank only adds HfO₂ to HfO₂, which should shift nothing, yet its vacuum step lies 0.26 ± 0.05 V from that of the stack with no layer, for an unknown cause. So the zero of these shifts is unsure by about that much, and those from the blank were mostly more negative than the measured ones.", "threshold_shift_of_all_cells_V": {"mean": -0.594, "standard_error": 0.094, "cells": 126, "mean_from_the_stack_with_no_layer": -0.326}, "r2SCAN": {"vacuum_step_hafnia_less_silica_eV": -1.685, "slab_gap_eV": 3.127, "highest_filled_state_shares": {"O": 0.85, "Si": 0.01, "Hf": 0.0, "Pa": 0.12, "P": 0.02}, "lowest_empty_state_shares": {"O": 0.09, "Si": 0.0, "Hf": 0.0, "Pa": 0.91, "P": 0.0}, "threshold_shift_V": 0.456, "largest_force_left_eV_per_angstrom": 0.082, "dopants": {"P": {"effective_coordination_number": 3.91, "oxygen_bond_angstrom": 1.538, "share_of_its_oxygens_on_Si": 0.13, "share_of_its_oxygens_on_Hf": 0.43}, "Pa": {"effective_coordination_number": 4.92, "oxygen_bond_angstrom": 2.165, "share_of_its_oxygens_on_Si": 0.08, "share_of_its_oxygens_on_Hf": 0.08}}, "Si_O_Si_bridges": 46, "oxygens_on_one_Si": 4, "O_O_bonds": 0}, "structure_from_the_learned_potentials": {"cell_angstrom": [10.5, 10.5, 30.0], "elements": "O Si O O Si Si O O O O O Si O Si O Si O O Si O O O O Si Si O Si O Si O Si O O O Si Si O O Si O O O Si O Si O Si Si Si O O O Si Si O O O Si O O O O O O O Si O O O O O O O O O Hf Hf O O O O O O O O Hf O O O O O O O Hf O O O O O O Hf Hf O O O O Hf O Hf Hf O O O Hf Hf O O O O Hf O O O Hf O Hf O O O Hf Hf Hf O Hf O Hf O Hf Hf Hf Hf O O Hf O O O O Pa O P O O O O O O P O O P Pa O O O P O O P P O O", "tags": "1000001100100110001011011011110010101011100100010011000011100010000010102122111222221221122212122111122111111221111212211121222222222211112211111111111111111111111111111111", "positions_angstrom": [[8.397, 9.425, 9.492], [5.124, 1.172, 6.088], [5.323, 3.706, 8.426], [8.865, 1.651, 5.791], [7.66, 2.62, 6.31], [10.136, 1.412, 6.761], [7.75, 9.043, 17.784], [3.927, 0.367, 10.164], [8.237, 4.099, 6.057], [4.528, 6.225, 8.432], [0.111, 8.266, 12.093], [8.641, 9.618, 7.918], [7.549, 8.554, 5.066], [4.58, 2.194, 13.087], [3.631, 2.959, 12.002], [0.167, 6.698, 8.452], [8.772, 8.165, 7.216], [3.753, 8.69, 8.893], [2.88, 9.999, 9.303], [9.89, 0.076, 7.639], [1.606, 4.615, 11.723], [6.101, 2.814, 13.363], [0.75, 8.021, 7.656], [9.639, 7.2, 11.408], [1.074, 9.561, 11.826], [2.434, 0.303, 7.952], [7.274, 8.647, 10.376], [6.282, 7.754, 9.482], [2.568, 3.58, 10.919], [3.38, 4.424, 9.846], [5.025, 7.752, 8.476], [9.002, 6.321, 5.247], [6.088, 1.726, 10.146], [10.246, 2.674, 7.79], [9.644, 1.568, 11.752], [6.013, 2.256, 8.623], [9.627, 1.631, 10.131], [3.163, 4.462, 7.028], [0.05, 2.761, 9.402], [0.901, 6.414, 15.17], [8.469, 3.358, 14.084], [3.552, 1.296, 5.708], [1.809, 5.321, 6.726], [4.945, 0.767, 12.471], [9.44, 5.14, 6.276], [1.423, 5.681, 8.279], [2.34, 0.419, 6.342], [10.498, 4.419, 11.616], [8.935, 7.883, 5.607], [7.305, 10.165, 7.193], [1.599, 9.681, 10.265], [10.268, 2.967, 12.316], [4.047, 4.688, 8.42], [1.264, 8.144, 6.107], [5.156, 1.198, 7.726], [0.493, 4.634, 6.006], [6.314, 9.732, 11.058], [5.333, 0.496, 10.933], [10.087, 4.191, 10.035], [9.471, 5.82, 7.753], [0.996, 1.225, 5.936], [10.416, 8.448, 5.203], [9.732, 5.743, 12.125], [2.024, 6.709, 5.86], [6.22, 2.295, 5.598], [6.49, 9.203, 6.145], [7.465, 2.416, 7.914], [5.609, 8.139, 7.0], [10.21, 7.087, 9.905], [2.268, 9.375, 5.819], [1.599, 2.574, 10.004], [5.518, 10.246, 5.41], [4.399, 5.195, 24.884], [0.766, 3.397, 19.468], [6.883, 10.444, 23.116], [8.358, 3.444, 24.503], [9.577, 6.79, 20.832], [5.374, 8.694, 21.207], [0.385, 9.24, 14.843], [1.634, 3.441, 23.117], [4.401, 8.693, 24.88], [6.88, 3.445, 23.121], [9.606, 3.453, 22.916], [4.402, 1.694, 24.881], [0.499, 6.921, 19.354], [5.768, 5.195, 23.411], [4.359, 10.446, 22.924], [5.24, 0.09, 19.278], [9.89, 9.971, 18.877], [1.634, 6.941, 23.12], [1.959, 1.689, 24.931], [9.653, 1.696, 24.869], [8.34, 2.002, 20.658], [0.52, 5.192, 23.402], [2.21, 0.11, 19.315], [7.213, 8.696, 24.932], [1.958, 5.189, 24.932], [0.208, 1.644, 21.312], [3.249, 3.725, 18.935], [5.493, 1.662, 21.323], [2.085, 2.048, 18.656], [0.523, 8.69, 23.4], [4.355, 6.946, 22.925], [5.551, 5.214, 21.317], [6.04, 3.435, 19.467], [7.553, 10.088, 20.362], [6.685, 1.496, 19.647], [3.045, 5.257, 20.936], [6.377, 8.684, 19.287], [0.524, 1.69, 23.4], [7.214, 1.693, 24.931], [1.438, 1.469, 14.886], [10.491, 8.796, 21.155], [9.378, 0.145, 20.872], [4.31, 3.513, 20.71], [1.959, 8.692, 24.931], [3.244, 10.294, 15.356], [6.882, 6.944, 23.121], [1.636, 10.442, 23.114], [1.734, 5.168, 19.362], [0.414, 1.885, 17.413], [3.603, 7.161, 16.112], [9.652, 5.197, 24.877], [9.722, 3.481, 20.787], [9.654, 8.693, 24.872], [8.359, 6.942, 24.504], [4.354, 3.45, 22.926], [9.606, 6.945, 22.915], [7.212, 5.194, 24.934], [3.104, 3.44, 24.51], [8.36, 10.443, 24.501], [5.771, 1.694, 23.409], [9.609, 10.445, 22.915], [3.106, 10.44, 24.507], [2.824, 8.583, 20.692], [6.964, 5.348, 19.744], [3.088, 1.884, 20.67], [4.168, 6.948, 20.809], [3.106, 6.94, 24.51], [5.772, 8.695, 23.409], [3.895, 0.017, 20.759], [7.947, 7.31, 19.883], [0.406, 5.199, 21.24], [1.285, 8.828, 19.372], [2.312, 9.301, 12.808], [4.677, 8.558, 17.922], [9.54, 5.679, 16.691], [2.127, 8.525, 17.484], [2.02, 8.441, 14.848], [8.968, 4.563, 18.936], [8.526, 4.733, 17.445], [3.048, 1.796, 16.852], [0.096, 0.342, 12.187], [8.096, 7.711, 11.405], [8.004, 1.008, 18.111], [1.404, 5.146, 17.308], [9.413, 10.365, 16.426], [2.85, 1.264, 15.435], [8.353, 5.09, 21.208], [8.097, 1.555, 12.333], [7.547, 2.241, 13.687], [9.862, 1.981, 15.708], [0.349, 3.982, 15.363], [7.646, 1.18, 14.76], [3.178, 6.709, 18.715], [0.515, 5.296, 16.096], [8.478, 3.38, 16.794], [3.835, 2.102, 14.521], [8.737, 10.199, 17.755], [3.493, 7.704, 17.53], [5.59, 6.79, 19.413], [7.199, 5.438, 17.596]]}, "structure_after_r2SCAN": {"cell_angstrom": [10.5, 10.5, 30.0], "elements": "O Si O O Si Si O O O O O Si O Si O Si O O Si O O O O Si Si O Si O Si O Si O O O Si Si O O Si O O O Si O Si O Si Si Si O O O Si Si O O O Si O O O O O O O Si O O O O O O O O O Hf Hf O O O O O O O O Hf O O O O O O O Hf O O O O O O Hf Hf O O O O Hf O Hf Hf O O O Hf Hf O O O O Hf O O O Hf O Hf O O O Hf Hf Hf O Hf O Hf O Hf Hf Hf Hf O O Hf O O O O Pa O P O O O O O O P O O P Pa O O O P O O P P O O", "tags": "1000001100100110001011011011110010101011100100010011000011100010000010102122111222221221122212122111122111111221111212211121222222222211112211111111111111111111111111111111", "positions_angstrom": [[8.357, 9.48, 9.495], [5.124, 1.172, 6.088], [5.323, 3.706, 8.426], [8.865, 1.651, 5.791], [7.66, 2.62, 6.31], [10.136, 1.412, 6.761], [7.207, 10.208, 17.825], [3.908, 0.362, 10.228], [8.237, 4.099, 6.057], [4.528, 6.225, 8.432], [0.107, 8.329, 12.089], [8.641, 9.618, 7.918], [7.549, 8.554, 5.066], [4.496, 2.458, 13.052], [3.452, 3.01, 11.96], [0.167, 6.698, 8.452], [8.772, 8.165, 7.216], [3.753, 8.69, 8.893], [2.894, 10.007, 9.307], [9.89, 0.076, 7.639], [1.512, 4.716, 11.649], [5.972, 3.212, 13.091], [0.75, 8.021, 7.656], [9.61, 7.278, 11.396], [0.933, 9.701, 11.752], [2.434, 0.303, 7.952], [7.232, 8.739, 10.409], [6.247, 7.833, 9.519], [2.445, 3.646, 10.866], [3.328, 4.426, 9.81], [5.025, 7.752, 8.476], [9.002, 6.321, 5.247], [6.053, 1.763, 10.157], [10.246, 2.674, 7.79], [9.459, 1.689, 11.693], [6.013, 2.256, 8.623], [9.414, 1.786, 10.081], [3.163, 4.462, 7.028], [-0.057, 2.832, 9.389], [0.148, 7.602, 15.362], [8.326, 3.811, 13.797], [3.552, 1.296, 5.708], [1.809, 5.321, 6.726], [4.915, 0.985, 12.54], [9.44, 5.14, 6.276], [1.423, 5.681, 8.279], [2.34, 0.419, 6.342], [10.409, 4.502, 11.582], [8.935, 7.883, 5.607], [7.305, 10.165, 7.193], [1.593, 9.705, 10.255], [10.192, 3.032, 12.285], [4.047, 4.688, 8.42], [1.264, 8.144, 6.107], [5.156, 1.198, 7.726], [0.493, 4.634, 6.006], [6.292, 9.822, 11.144], [5.298, 0.583, 11.012], [9.997, 4.276, 10.006], [9.471, 5.82, 7.753], [0.996, 1.225, 5.936], [10.416, 8.448, 5.203], [9.666, 5.822, 12.114], [2.024, 6.709, 5.86], [6.22, 2.295, 5.598], [6.49, 9.203, 6.145], [7.465, 2.416, 7.914], [5.609, 8.139, 7.0], [10.187, 7.133, 9.894], [2.268, 9.375, 5.819], [1.475, 2.617, 9.998], [5.518, 10.246, 5.41], [3.791, 6.271, 24.924], [0.249, 4.418, 19.466], [6.275, 11.52, 23.156], [7.75, 4.52, 24.543], [9.008, 7.866, 20.859], [4.813, 9.747, 21.226], [0.081, 10.812, 14.829], [1.025, 4.517, 23.157], [3.793, 9.769, 24.92], [6.272, 4.521, 23.16], [8.998, 4.529, 22.956], [3.793, 2.77, 24.92], [-0.046, 7.998, 19.412], [5.16, 6.271, 23.45], [3.75, 11.522, 22.963], [4.699, 1.159, 19.314], [9.344, 11.06, 18.987], [1.025, 8.017, 23.159], [1.351, 2.765, 24.97], [9.045, 2.772, 24.909], [7.726, 3.049, 20.835], [-0.088, 6.268, 23.442], [1.692, 1.181, 19.319], [6.605, 9.771, 24.971], [1.35, 6.265, 24.972], [-0.364, 2.706, 21.346], [2.728, 4.833, 18.953], [4.897, 2.713, 21.377], [1.664, 3.128, 18.626], [-0.085, 9.766, 23.44], [3.747, 8.022, 22.965], [5.001, 6.296, 21.337], [5.436, 4.475, 19.53], [6.974, 11.125, 20.427], [6.12, 2.568, 19.73], [2.472, 6.33, 20.981], [5.845, 9.74, 19.308], [-0.085, 2.766, 23.439], [6.606, 2.769, 24.97], [1.375, 2.745, 14.844], [9.919, 9.862, 21.224], [8.776, 1.225, 20.946], [3.734, 4.598, 20.758], [1.351, 9.768, 24.971], [2.737, 11.203, 15.516], [6.274, 8.02, 23.161], [1.028, 11.518, 23.154], [1.163, 6.225, 19.402], [0.126, 2.96, 17.264], [2.976, 8.234, 16.181], [9.044, 6.272, 24.916], [9.168, 4.504, 20.78], [9.045, 9.769, 24.911], [7.751, 8.018, 24.544], [3.745, 4.526, 22.965], [8.998, 8.021, 22.955], [6.603, 6.27, 24.974], [2.496, 4.516, 24.549], [7.751, 11.519, 24.541], [5.162, 2.77, 23.449], [9.001, 11.521, 22.955], [2.498, 11.516, 24.547], [2.268, 9.659, 20.744], [6.398, 6.355, 19.694], [2.535, 2.961, 20.658], [3.626, 8.005, 20.829], [2.497, 8.016, 24.549], [5.163, 9.771, 23.448], [3.345, 1.083, 20.783], [7.424, 8.339, 19.811], [-0.181, 6.242, 21.252], [0.716, 9.932, 19.466], [2.022, 9.752, 12.935], [4.092, 9.621, 17.987], [8.945, 6.556, 16.826], [1.542, 9.585, 17.569], [1.414, 9.507, 15.007], [8.285, 5.204, 18.895], [7.936, 5.47, 17.396], [2.854, 2.801, 16.892], [-0.189, 0.37, 11.98], [8.078, 7.808, 11.422], [7.507, 2.139, 18.254], [0.852, 6.194, 17.337], [8.981, 11.504, 16.578], [2.659, 2.231, 15.486], [7.81, 6.151, 21.117], [7.94, 1.781, 12.32], [7.376, 2.653, 13.546], [9.67, 2.901, 15.532], [-0.159, 5.079, 15.325], [7.376, 1.8, 14.766], [2.626, 7.759, 18.771], [-0.094, 6.34, 16.163], [8.068, 4.23, 16.561], [3.877, 2.645, 14.55], [8.218, 11.346, 17.847], [2.909, 8.768, 17.607], [5.057, 7.836, 19.417], [6.602, 6.174, 17.537]]}, "run_times": ["melt and quench of 2 cells with the learned potential PET-MAD, 64 runs (172 atoms): 2,131 to 17,304 s each on 4 vCPUs (AMD EPYC, Intel Xeon).", "r²SCAN relaxation, 128 runs (172 atoms): 285 to 2,963 s each on 16 vCPUs (AMD EPYC, Intel Xeon).", "HSE06 single point, 4 runs (172 atoms): 396 to 627 s each on 16 vCPUs (AMD EPYC)."]}